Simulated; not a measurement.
{"formula": "NdGaO3", "space_group": "Pnma", "property": "the electronic and static permittivities, Born charges and optical vibrations at Γ", "method": {"name": "the dielectric response, starting from the crystal as relaxed in revPBE", "program": "our DFT code", "run_in": "revPBE", "as_run": ["Our DFT code calculated the response to a field and the vibrations at Γ by perturbation theory in revPBE, for the relaxed crystal."], "by_quantity": ["birefringence: revPBE, of the electrons alone, at long wavelengths; in size", "refractive index: revPBE, of the electrons alone, at long wavelengths"], "in_general": "Perturbation theory gives the electronic permittivity and, except in most magnets, the Born charges. Where it can't take the ground state's functional, another stands in. Harmonic vibrations give the ions' part. Against measurements, r²SCAN's electronic permittivity was typically 5% off (HSE06's 2%), at worst 31% high or 66% low, and the top frequency 3%. Across 120 crystals, r²SCAN's static permittivity was typically 4% off below 20, and 21% above. Our DFT code gives the electrons' response and force constants. A repeat uses VASP. Our own scripts take slopes where runs give only forces or Berry phases, impose symmetry and sum rules, find the modes, and apply Gonze and Lee's formulas.", "caveats": ["Our PAW files hold the 4f electrons of Nd in the core, as those of a trivalent ion, so its 4f moments and levels are left out unless a method treats that shell by name."]}, "notes": ["Our DFT code calculated the response to a field and the vibrations at Γ by perturbation theory in revPBE, for the relaxed crystal."], "values": {"electronic_permittivity": 4.89, "static_permittivity": 24.0, "refractive_index": 2.211, "birefringence": 0.038, "lowest_optical_vibration_at_Γ_in_cm⁻¹": 87, "highest_vibration_at_Γ_without_the_longitudinal_shift_in_cm⁻¹": 614, "highest_vibration_at_Γ_with_the_longitudinal_shift_in_cm⁻¹": 614}, "structure": {"cell": {"a": 5.665, "b": 7.854, "c": 5.499}, "sites": [["Nd", "4c", 0.0539, 0.25, 0.4863], ["Ga", "4a", 0, 0, 0], ["O", "4c", 0.4761, 0.25, 0.5886], ["O", "8d", 0.2055, 0.5472, 0.7076]], "relaxed_in": "revPBE", "starting_structure": "a measured one from the Crystallography Open Database"}, "notes_on_the_results": {"notes": ["Electronic permittivity ε∞, with the ions held: 4.90 along a, 4.80 along b and 4.97 along c, with a mean of 4.89. Well below the gap and above the vibrations, the mean gives a refractive index of 2.211, and the birefringence is 0.038.", "Born charges in e, as means over directions: Nd +4.04, Ga +3.41, O1 −2.49 (principal values −2.73, −2.73 and −2.01), O2 −2.48 (principal values −2.84, −2.39 and −2.22).", "Static permittivity, with the ions free and the cell held: 23.5 along a, 23.4 along b and 25.2 along c, with a mean of 24.0. Of the 19.1 that the ions add to the mean, 3.58 comes from the vibration at 259 cm⁻¹ (kinetic energy 48% Ga and 47% O), 2.31 from that at 236 cm⁻¹ (59% Ga and 41% O) and 2.12 from that at 220 cm⁻¹ (67% Ga and 25% O). The lowest vibration that adds 0.1 or more is at 108 cm⁻¹ (72% Nd and 25% Ga), and adds 0.12. The polar vibrations' mean frequency, weighted by what each adds and taken over inverse squares, is 220 cm⁻¹.", "Optical vibrations at Γ, without the longitudinal shift, run from 87 to 614 cm⁻¹, and number 57. The lowest one's kinetic energy is 85% Nd, and the highest one's 100% O. With the field that a long polar wave brings, the polar vibrations reach 583 cm⁻¹ at most, so the highest frequency is still the 614 of one that isn't polar."]}, "run_times": {"this_calculation": ["Our DFT code, revPBE DFPT Γ-point phonons, permittivity and Born charges with their ground state (20 atoms, 36 k-points, 144-point k-mesh for the field's response in a reduced basis): 3.0 min on 16 vCPUs (AMD EPYC)."]}}